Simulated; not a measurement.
{"formula": "KHg2RhF8", "space_group": "P2/m", "property": "relaxed structure and formation energy", "method": {"name": "r²SCAN", "program": "dft", "known_error": "On oxides and halides in our tests, it missed measured formation enthalpies by 0.07 eV per atom and volumes by 1% on average. Its competing phases and elements may have used any of our builds. Put on one zero, their energies agreed within 0.13 meV per atom in nine of ten, but about one magnetic run in fifty ended in another state."}, "notes": ["A learned potential took the relaxation's first steps, and DFT finished it. No distortion of lower symmetry was looked for, except any that an order of spins or orbitals brings, so the crystal may be unstable against one.", "The values with spin–orbit coupling rest on a further run, with no atom moved. All the others leave it out.", "The hull is built from a list of measured and predicted phases of these elements, in the same method. Most of those were relaxed by a learned potential and then loosely by DFT, which in a few left the potential's cell as it was.", "In our tests the cohesive energies of 22 transition metals missed by 0.4 eV per atom on average, and a compound carries its elements' errors in proportion.", "A label such as F1 counts that element's sites, in the structure's order.", "The formation energy is relative to bcc K, solid Hg, fcc Rh and F₂ molecules.", "Our list of phases has no other structure of this formula, so none was compared."], "caution": "Some of these results are doubtful; see the notes after them.", "structure": {"cell": {"a": 4.339, "b": 7.461, "c": 5.439, "beta": 102.7}, "sites": [["K", "1a", 0, 0, 0], ["Hg", "2l", 0.5, 0.2504, 0.5], ["Rh", "1b", 0, 0.5, 0], ["F", "2m", 0.4321, 0, 0.7212], ["F", "2n", 0.4256, 0.5, 0.2242], ["F", "4o", 0.0483, 0.305, 0.7628]], "relaxed_in": "r²SCAN", "before_relaxation": {"source": "a calculated one from the Alexandria database", "space_group": "P2/m", "cell": {"a": 4.521, "b": 7.556, "c": 5.657, "beta": 105.83}, "sites": [["K", "1a", 0, 0, 0], ["Hg", "2l", 0.5, 0.25, 0.5], ["Rh", "1b", 0, 0.5, 0], ["F", "2m", 0.4279, 0, 0.7166], ["F", "2n", 0.431, 0.5, 0.2183], ["F", "4o", 0.0288, 0.3057, 0.7648]]}}, "values": {"formation_energy_eV_per_atom": -1.903, "energy_above_hull_meV_per_atom": 42, "cohesive_energy_eV_per_atom": 3.09, "band_gap_eV": 1.07, "gap_is_direct": false, "least_direct_gap_eV": 1.1, "density_g_per_cm3": 6.72, "volume_Å3_per_atom": 14.32, "magnetic_order": "none", "formation_energy_with_spin_orbit_eV_per_atom": -1.894, "band_gap_with_spin_orbit_eV": 1.03, "least_direct_gap_with_spin_orbit_eV": 1.06, "dimensions_of_bonding": 3, "is_polar": false, "nearest_neighbours_Å": {"Rh–F": 1.98, "Hg–F": 2.28, "K–F": 2.59}, "neighbours": {"K": "8 F (2 at 2.59, 4 at 2.65 and 2 at 2.66 Å)", "Hg": "8 F at 2.28 to 2.70 Å", "Rh": "6 F (2 at 1.98 and 4 at 1.99 Å) [RhF₆ octahedron, angles 79 to 101°]", "F1": "2 Hg at 2.28 Å (110° apart) and 2 K at 2.59 and 2.66 Å", "F2": "1 Rh at 1.98 Å and 2 Hg at 2.37 Å", "F3": "1 Rh at 1.99 Å, 2 Hg at 2.52 and 2.70 Å and 1 K at 2.65 Å"}, "shortest_distances_of_other_pairs_Å": {"Hg–Rh": 3.6, "K–Hg": 3.61, "Hg–Hg": 3.72, "K–Rh": 3.73}, "lowest_mixture_of_other_formulas": [{"formula": "HgF2", "space_group": "Fm-3m", "share_of_atoms": 0.5, "formation_energy_eV_per_atom": -1.614, "structure_is_from": "the Materials Project"}, {"formula": "K5Rh3F14", "space_group": "P4/mnc", "share_of_atoms": 0.367, "formation_energy_eV_per_atom": -2.445, "structure_is_by_analogy": true}, {"formula": "RhF3", "space_group": "R-3c", "share_of_atoms": 0.133, "formation_energy_eV_per_atom": -1.811, "structure_is_from": "the Materials Project"}], "energy_above_that_mixture_meV_per_atom": 42}, "notes_on_the_results": {"notes": ["Through its 8 F, Hg shares edges with 4 Hg and 2 Rh, and corners with 2 Rh. Through its 6 F, Rh shares edges with 4 Hg, and corners with 4 Hg. That count leaves out K.", "No moments survive from a start with parallel spins.", "The band gap is indirect, from the zone-boundary point k = (0, 0.5, 0) to Γ. The least direct gap lies at Γ. Here k is in the reciprocal axes of the conventional cell.", "In our tests on compounds of Rh, Ir, Pd, Pt or Au with oxygen or a halogen, so narrow a gap in r²SCAN was typically 45 to 65% narrower than HSE06's, which may itself be too wide."]}, "run_times": {"relaxation_and_ground_state": ["The learned potential PET-MAD, first guess at the structure, which DFT may not use (12 atoms): 14 s on 4 vCPUs (AMD EPYC).", "r²SCAN single point, 3 runs (12 atoms): from 7 s (40 k-points) to 26 s (224 k-points) on 4 vCPUs (Intel Xeon), summing to 55 s.", "r²SCAN relaxation (12 atoms, 48 k-points, 6 steps): 23 s on 4 vCPUs (Intel Xeon).", "r²SCAN single point with band energies (12 atoms, 48 k-points, bands at 127 k-points): 9 s on 16 vCPUs (Intel Xeon).", "r²SCAN single point with band energies (12 atoms, 48 k-points, bands at 10 k-points): 10 s on 4 vCPUs (Intel Xeon).", "r²SCAN+SOC single point with band energies (12 atoms, 40 k-points, bands at 12 k-points): 14 s on 16 vCPUs (Intel Xeon).", "Together these used 13 vCPU-minutes."]}}